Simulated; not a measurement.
{"subject": "Segregation of C in place of Si to the coincidence interface of tetragonal MoSi2(110) with Ti-terminated TiN(111)", "series": ["Guests in place of Si at the coincidence interface of tetragonal MoSi2(110) with Ti-terminated TiN(111), in which the guest changes", "C in place of Si at the interfaces of MoSi2 (C11b), in which the other material or the faces that meet changes"], "method": "Plane-wave PAW r²SCAN, at a cutoff of 510 eV, with no spin–orbit coupling, zero-point energy or entropy. The periodic cell has 135 sites and one guest for every 0.71 nm² of the interface, 9.0 Å from its images. Its size is fixed, and its second interface, whose atoms are held, is 13.6 Å away across the MoSi2. The learned potential PET-MAD proposed forms at the interface from 63 starts. r²SCAN relaxed 6 of those forms, mostly the likeliest to be lowest. The perfect crystal, in a cell of 81 sites, was searched likewise. Throughout, the perfect crystal included, the guest replaces one Si atom. It may prefer another sort of site, which isn't compared here. A guest beside a vacancy wasn't tried, and a large one may lie lower there. Nor was it tried on the sites of the TiN or inside that, where it may lie lower. Relaxations ran to 0.015 eV/Å, looser than the program's default, on 6 k-points with a Gaussian smearing of 0.25 eV. Each energy is a single point on 35 k-points, at a smearing of 0.15 eV, with a search for lower electronic states, extrapolated to no smearing. In those the program solves a few k-points and interpolates to the rest, which isn't its default, and the search's trials take a coarser mesh. The other cells' meshes are about as dense. The other methods are such single points on r²SCAN's lowest structures, scaled to their own volume of MoSi2: PBEsol (480 eV, lengths × 0.9978) and RPBE (480 eV, lengths × 1.0101). Neighbours are an element's atoms up to 1.25 times as far as its nearest. A segregation energy is a form's energy less that of the guest's lowest form in the perfect crystal, so a negative one means that the interface binds it. The perfect crystal's lowest form was also relaxed in r²SCAN in a cell of 432 sites. That changes its lowest energy by -0.02 eV in r²SCAN, -0.01 eV in PBEsol and -0.01 eV in RPBE, and the segregation energies count from there. Whether the guest would dissolve or precipitate isn't tested.", "known_errors": "In our tests on 6 cases at interfaces, twice the area moved the lowest segregation energy by 0.04 eV on average (8% of the mean size, and at most 0.11 eV), and the change in the work of separation by 0.07 eV on average (8% of the mean size, and at most 0.18 eV). Harder searches on other potentials found a form over 0.05 eV lower, in the bulk or at the interface, in none of 20 random cases, and on the faces in 4 of 20. None of those tests had a compound wire or SiO2. In MoSi2 and WSi2 a defect's energy can converge slowly with the cell's size. So a weak binding's sign may differ at a lower coverage. ", "lab_check": "Too few measurements could be compared to pass or fail our segregation energies at interfaces. Against the only one, a loosely measured enthalpy at Al's interface with Al₂O₃, r²SCAN bound the guest too weakly, by 57% of the measured size.", "clean_interface": {"method": "r²SCAN", "surface_cells_of_wire_and_partner": [4, 9], "angle_between_their_shortest_lattice_vectors_deg": 0.1, "wire_strain_percent": 0, "partner_principal_strains_percent": [0.9, 0.6], "wire_thickness_A": 13.6, "partner_thickness_A": 9.6, "wire_atoms_in_a_full_layer": 12, "wire_atoms_added_at_the_interface": 0, "wires_outer_layers": [{"atoms": 12, "spacing_from_the_partners_first_layer_A": 2.34}], "pairs_across_the_interface": {"Mo-N": {"shortest_A": 3.6}, "Mo-Ti": {"shortest_A": 2.52, "within_3.77_A": {"pairs_per_nm2": 24.0, "mean_A": 3.26}}, "Si-N": {"shortest_A": 3.49}, "Si-Ti": {"shortest_A": 2.47, "within_3.25_A": {"pairs_per_nm2": 19.8, "mean_A": 2.66}}}, "work_of_separation_J_m2": 4.33, "work_of_parting_one_layer_within_the_wire_J_m2": 3.93, "found_by": "learned potentials' searches over translations and the number of the wire's formula units, with the lowest forms relaxed in r²SCAN. The orientation and termination were chosen, and the interface was kept sharp."}, "in_the_perfect_crystal": [{"form": "in place of Si", "r²SCAN": {"site_without_the_guest": {"neighbours": "9 Si at a mean 2.88 Å and 5 Mo at a mean 2.60 Å", "Voronoi_volume_A3": 13.4}, "guest_off_that_site_A": 0.59, "guest_to_neighbours_A": {"Si": [2.06], "Mo": [2.32, 2.32, 2.32, 2.32]}, "guest_Voronoi_volume_A3": 12.5, "largest_move_of_the_host_A": 0.07, "guest_Bader_charge_e": -1.3}}], "at_the_interface": [{"form": "in place of Si, 0.3 Å from the plane", "such_places_per_nm2": 2.82, "r²SCAN": {"site_without_the_guest": {"neighbours": "4 Si at a mean 2.64 Å, 4 Mo at a mean 2.63 Å and 3 Ti at a mean 2.89 Å", "Voronoi_volume_A3": 14.1}, "guest_off_that_site_A": 1.21, "guest_to_neighbours_A": {"Si": [1.89], "Ti": [2.17, 2.22, 2.23], "Mo": [2.38, 2.4]}, "guest_Voronoi_volume_A3": 12.4, "largest_move_of_the_host_A": 0.23, "guest_Bader_charge_e": -1.97, "segregation_energy_eV": -2.03}}, {"form": "off its site, 0.3 Å from the plane, with one Si site left empty 1.9 Å away", "such_places_per_nm2": 1.41, "r²SCAN": {"site_without_the_guest": {"neighbours": "4 Mo at a mean 2.57 Å, 6 Si at a mean 2.72 Å and 1 Ti at a mean 2.47 Å", "Voronoi_volume_A3": 13.1}, "guest_off_that_site_A": 1.85, "guest_to_neighbours_A": {"Si": [1.79], "Ti": [1.96, 2.29, 2.32], "Mo": [2.39, 2.43]}, "guest_Voronoi_volume_A3": 11.4, "largest_move_of_the_host_A": 0.44, "guest_Bader_charge_e": -2.11, "segregation_energy_eV": -1.98}}, {"form": "in place of Si, 0.3 Å from the plane", "such_places_per_nm2": 1.41, "r²SCAN": {"site_without_the_guest": {"neighbours": "4 Si at a mean 2.66 Å, 4 Mo at a mean 2.63 Å and 3 Ti at a mean 2.88 Å", "Voronoi_volume_A3": 14.2}, "guest_off_that_site_A": 1.2, "guest_to_neighbours_A": {"Si": [1.96], "Ti": [2.16, 2.21, 2.21], "Mo": [2.35, 2.35]}, "guest_Voronoi_volume_A3": 12.3, "largest_move_of_the_host_A": 0.21, "guest_Bader_charge_e": -1.89, "segregation_energy_eV": -1.73}}, {"form": "in place of Si, 0.4 Å from the plane", "such_places_per_nm2": 2.82, "r²SCAN": {"site_without_the_guest": {"neighbours": "4 Mo at a mean 2.62 Å, 5 Si at a mean 2.76 Å, 2 Ti at a mean 2.71 Å and 3 N at a mean 3.94 Å", "Voronoi_volume_A3": 14.2}, "guest_off_that_site_A": 1.27, "guest_to_neighbours_A": {"Si": [1.87], "Ti": [2.15, 2.27, 2.29], "Mo": [2.34, 2.35]}, "guest_Voronoi_volume_A3": 12.3, "largest_move_of_the_host_A": 0.15, "guest_Bader_charge_e": -1.94, "segregation_energy_eV": -1.73}}, {"form": "in place of Si, 1.4 Å from the plane (the tightest site)", "such_places_per_nm2": 1.41, "r²SCAN": {"site_without_the_guest": {"neighbours": "4 Mo at a mean 2.58 Å, 6 Si at a mean 2.70 Å and 1 Ti at a mean 2.47 Å", "Voronoi_volume_A3": 12.9}, "guest_off_that_site_A": 0.53, "guest_to_neighbours_A": {"Si": [2.1], "Ti": [2.13], "Mo": [2.14, 2.36, 2.37]}, "guest_Voronoi_volume_A3": 11.4, "largest_move_of_the_host_A": 0.3, "guest_Bader_charge_e": -1.41, "segregation_energy_eV": -1.55}}, {"form": "in place of Si, 0.4 Å from the plane (the roomiest site)", "such_places_per_nm2": 1.41, "r²SCAN": {"site_without_the_guest": {"neighbours": "4 Mo at a mean 2.62 Å, 6 Si at a mean 2.85 Å, 3 Ti at a mean 2.91 Å and 3 N at a mean 3.94 Å", "Voronoi_volume_A3": 14.2}, "guest_off_that_site_A": 1.24, "guest_to_neighbours_A": {"Si": [1.93], "Ti": [2.16, 2.28, 2.28], "Mo": [2.31, 2.31]}, "guest_Voronoi_volume_A3": 12.3, "largest_move_of_the_host_A": 0.15, "guest_Bader_charge_e": -1.87, "segregation_energy_eV": -1.42}}], "lowest_form": {"segregation_energy_eV": {"r²SCAN": -2.03, "PBEsol": -1.68, "RPBE": -1.78}, "agreement": "The methods agree on the sign. In r²SCAN, PBEsol and RPBE the interface binds the guest. They span 0.35 eV, or 17% of the largest."}, "cohesion": {"method": "The cell is parted between its two materials by 13 Å of vacuum, with a dipole correction, and relaxed. The change in the work of separation is the guest's energy on the faces less that in its lowest form at the interface (Rice and Wang's measure), so a positive one strengthens it and a negative one embrittles it. This is ideal brittle parting, with no plasticity, and it matters only as far as the guest gathers there. r²SCAN relaxed 2 of the potential's forms on the faces. The two materials stay joined at the cell's second interface.", "lab_check": "This sort missed its lab check, of the sign of a guest's effect on adhesion. With the guest in the lowest form that counted on either face, r²SCAN (in some cases r²SCAN+rVV10) had the right sign in 12 of 13 cases where it lowers a measured adhesion, and in 6 of 11 where it raises one (3 of 11 before we found values on oxides' faces unsound, and stopped counting them). With the guest kept on the wire's face those were 9 of 13 and 9 of 11. Most of the measurements are loose, and a bare face can be far more reactive than a real one.", "doubts": ["Some of these results are doubtful; see the notes after them."], "with_the_guest_on_the_face_of_the_wire": {"form": "in place of Si, in the outermost plane of the face of MoSi2", "r²SCAN": {"site_without_the_guest": {"neighbours": "4 Si at a mean 2.61 Å and 4 Mo at a mean 2.61 Å"}, "guest_off_that_site_A": 0.98, "guest_to_neighbours_A": {"Si": [1.85], "Mo": [2.12, 2.12, 2.26]}, "largest_move_of_the_host_A": 0.3, "guest_Bader_charge_e": -1.7, "change_in_work_function_eV": 0.1, "segregation_energy_eV": -1.58}, "change_in_work_of_separation_eV_per_guest": {"r²SCAN": 0.46, "PBEsol": 0.35, "RPBE": 0.24}, "at_this_coverage": {"r²SCAN": {"J_m2": 0.1, "percent_of_the_clean_work": 2.4}}, "agreement": "The methods agree on the sign. In r²SCAN, PBEsol and RPBE it raises the work of this parting, which isn't the easiest. They span 0.22 eV, or 48% of the largest."}, "with_the_guest_on_the_face_of_the_other_material": {"form": "1.2 Å beyond the outermost plane of the face of TiN, with one Si site left empty on the other face", "r²SCAN": {"site_without_the_guest": {"neighbours": "4 Si at a mean 2.61 Å and 4 Mo at a mean 2.61 Å"}, "guest_to_neighbours_A": {"Ti": [1.98, 1.98, 1.98]}, "largest_move_of_the_host_A": 0.13, "guest_Bader_charge_e": -1.56, "change_in_work_function_eV": 0.27, "segregation_energy_eV": -2.69}, "change_in_work_of_separation_eV_per_guest": {"r²SCAN": -0.66, "PBEsol": -0.46, "RPBE": -0.8}, "at_this_coverage": {"r²SCAN": {"J_m2": -0.15, "percent_of_the_clean_work": -3.4}}, "agreement": "The methods agree on the sign. In r²SCAN, PBEsol and RPBE it lowers the work of separation of the interface. They span 0.34 eV, or 42% of the largest."}, "notes_on_the_results": {"doubts": ["In r²SCAN, PBEsol and RPBE, on the faces, the cell without the guest is magnetic, and the guest can change its moments.", "The clean MoSi2 parts more easily within itself, so this isn't where the joint would break, and its own atoms may also gain by staying on the other face."]}}, "structure": {"about": "The lowest form at the interface, relaxed in r²SCAN, in Å, from the guest outwards. The interface is normal to z.", "cell": [[9.035, 0.0, 0.0], [4.496, 7.837, 0.0], [1.122, 0.65, 23.159]], "atoms": "C 0.00 0.00 0.00; Si -0.05 1.51 -1.14; Ti 0.01 1.65 1.41; Ti 1.44 -0.96 1.38; Ti -1.44 -0.94 1.43; Mo -2.19 0.20 -0.91; Mo 2.22 0.20 -0.88; N 1.50 0.77 2.60; N -1.50 0.78 2.61; N 0.01 -1.82 2.63; Si -2.11 -2.35 -0.82; Si 1.12 -0.47 -3.10; Si 2.23 -2.37 -0.81; Si -1.15 0.81 -3.18; Si -2.21 2.78 -0.78; Si 2.18 2.81 -0.79; Ti 3.05 1.66 1.45; Ti -3.05 1.66 1.49; Mo -1.15 -1.78 -3.18; Ti 0.00 -0.11 3.83; Mo 0.02 -3.85 -0.83; Ti 0.01 -3.58 1.68; Mo 1.14 2.18 -3.14; N -0.01 3.40 2.60; N -3.00 -1.85 2.56; N 3.01 -1.85 2.56; Si 1.10 -3.05 -3.02; Si -3.37 -0.44 -3.17; Si 3.37 0.85 -3.10; Si -4.48 -1.12 -1.08; Ti 1.50 2.52 3.81; Si -1.14 3.48 -3.12; Ti 3.02 -0.12 3.75; Ti -1.52 2.51 3.82; Ti -3.02 -0.12 3.76; Ti -4.53 -0.96 1.38; Si 4.54 1.44 -0.80; Ti -2.97 -3.60 1.45; Mo 3.38 -1.76 -3.14; Ti -1.52 -2.71 3.84; Ti 1.53 -2.71 3.84; N 2.99 3.37 2.66; N 4.51 0.76 2.60; N -0.01 1.62 5.06; N -1.50 -0.98 5.05; N 1.50 -0.98 5.05; Si -0.01 -1.10 -5.39; Si -3.37 -3.06 -3.11; Si 0.01 1.54 -5.39; Si 3.39 3.47 -3.07; Mo 2.25 0.22 -5.39; Mo -2.26 0.23 -5.41; Mo -4.50 -3.69 -0.90; N 2.99 1.62 5.05; N -3.00 1.62 5.05; N 0.01 -3.60 5.09; Si -2.24 -2.39 -5.37; Si 2.27 -2.39 -5.39; Ti 4.50 2.48 3.84; Ti -4.51 -2.72 3.76; Si 2.25 2.84 -5.39; Si -2.29 2.83 -5.38; Ti 1.50 0.74 6.30; Ti -1.52 0.74 6.31; Mo 0.02 -3.70 -5.39; Ti 0.00 -1.88 6.35; Mo 5.64 2.15 -3.11; N -4.52 -0.99 5.01; N -3.01 -3.62 5.05; Ti -0.01 3.35 6.30; Si -4.54 -1.09 -5.40; Ti -6.03 -3.60 1.45; Ti -2.99 -1.88 6.25; Ti 2.99 -1.88 6.25; Si 4.52 1.54 -5.37; N 6.03 3.37 2.66; N -0.01 -0.14 7.53; Ti 4.51 0.76 6.26; Si 1.15 -0.40 -7.66; Ti 3.01 3.36 6.33; Si -1.15 0.89 -7.65; Mo -1.13 -1.71 -7.66; Mo -4.51 -3.70 -5.40; N 2.99 -0.13 7.45; N -3.00 -0.13 7.45; Mo 1.13 2.21 -7.65; N 1.49 2.47 7.52; N -1.52 2.47 7.53; N -1.51 -2.75 7.51; N 1.51 -2.75 7.51; Si 1.13 -3.02 -7.64; Si -3.39 -0.41 -7.65; Si 3.37 0.89 -7.66; Si -1.13 3.53 -7.66; N -6.01 -3.62 5.06; Mo -3.40 2.20 -7.66; Ti -1.54 -1.01 8.66; Ti 1.54 -1.02 8.67; Ti -0.02 1.59 8.75; Si -3.40 -3.02 -7.66; Si 3.40 3.52 -7.64; N 4.51 2.47 7.51; N -4.52 -2.77 7.45; Ti 3.01 1.58 8.62; Ti -3.04 1.57 8.66; Ti 6.00 3.35 6.35; Ti 0.02 -3.61 8.73; Ti -4.52 -1.01 8.43; Mo -5.65 -1.71 -7.67; Ti -3.02 -3.61 8.62; Si 0.00 -1.04 -9.93; Si 0.02 1.59 -9.86; Mo -2.28 0.26 -9.90; Mo 2.26 0.27 -9.94; Si -2.25 -2.34 -9.93; Si 2.28 -2.33 -9.98; Si 2.23 2.87 -9.87; Mo 0.02 -3.64 -9.90; Si -2.27 2.89 -9.93; Si -4.53 -1.04 -9.98; Si 4.51 1.58 -9.93; Mo 0.00 -1.02 11.02; Si 2.21 0.36 10.87; Si -2.20 0.33 10.88; Ti -6.01 -3.59 8.67; Si 0.01 1.61 11.22; Si -2.25 -2.36 10.90; Si 2.22 -2.34 10.91; Mo -4.51 -3.64 -9.94; Mo -2.28 2.91 11.02; Si 0.01 4.14 10.87; Mo 2.25 2.91 11.04; Mo -4.52 -1.01 10.95; Si 4.48 1.63 10.90; Si 4.48 4.20 11.20"}, "run_times": ["relaxations with the learned potential PET-MAD, which propose the guest's sites, 3 runs (81 to 135 atoms): 62 to 180 s each on 16 vCPUs (AMD EPYC, Intel Xeon).", "r²SCAN relaxation, 12 runs (81 to 135 atoms): 51 to 393 s each on 8 vCPUs (AMD EPYC, Intel Xeon).", "r²SCAN single point, with a search for lower electronic states, in the DFT code, 4 runs (81 atoms): 231 to 533 s each on 8 vCPUs (AMD EPYC, Intel Xeon).", "PBEsol stresses of the perfect crystal, for its lattice, in the DFT code (3 atoms): 20 s on 16 vCPUs (AMD EPYC).", "PBEsol single point, with a search for lower electronic states, in the DFT code, 4 runs (81 atoms): 141 to 196 s each on 8 vCPUs (AMD EPYC, Intel Xeon).", "RPBE stresses of the perfect crystal, for its lattice, in the DFT code (3 atoms): 19 s on 16 vCPUs (AMD EPYC).", "RPBE single point, with a search for lower electronic states, in the DFT code, 4 runs (81 atoms): 165 to 208 s each on 8 vCPUs (AMD EPYC, Intel Xeon).", "r²SCAN single point, with a search for lower electronic states, in the DFT code, 2 runs (135 atoms): 37 to 137 s each on one H200.", "r²SCAN single point, with a search for lower electronic states, in the DFT code, 6 runs (135 atoms): 399 to 971 s each on 16 vCPUs (AMD EPYC, AMD EPYC 9755, Intel Xeon, Intel Xeon 6975P-C).", "PBEsol single point, with a search for lower electronic states, in the DFT code (135 atoms): 245 s on 16 vCPUs (AMD EPYC).", "PBEsol single point, with a search for lower electronic states, in the DFT code, 2 runs (135 atoms): 19 to 51 s each on one H200.", "RPBE single point, with a search for lower electronic states, in the DFT code (135 atoms): 322 s on 16 vCPUs (Intel Xeon).", "RPBE single point, with a search for lower electronic states, in the DFT code, 4 runs (135 to 432 atoms): 21 to 44 s each on one H100.", "r²SCAN relaxation (135 atoms): 44 s on one H200.", "r²SCAN relaxation, 3 runs (135 atoms): 841 to 3,749 s each on 16 vCPUs (AMD EPYC, Intel Xeon).", "r²SCAN single point, with a search for lower electronic states, in the DFT code, in which at least one calculation stopped for want of memory, 2 runs: 130 to 227 s each on 16 vCPUs (AMD EPYC, Intel Xeon).", "r²SCAN single point, with a search for lower electronic states, in the DFT code, 2 runs (135 atoms): 1,730 to 2,358 s each on 32 vCPUs (AMD EPYC, Intel Xeon).", "PBEsol single point, with a search for lower electronic states, in the DFT code, in which at least one calculation stopped for want of memory, 2 runs: 163 to 405 s each on 16 vCPUs (AMD EPYC).", "PBEsol single point, with a search for lower electronic states, in the DFT code, 2 runs (135 atoms): 842 to 926 s each on 32 vCPUs (Intel Xeon).", "RPBE single point, with a search for lower electronic states, in the DFT code, in which at least one calculation stopped for want of memory, 2 runs: 616 to 948 s each on 16 vCPUs (Intel Xeon).", "RPBE single point, with a search for lower electronic states, in the DFT code, 2 runs (135 atoms): 897 to 1,296 s each on 32 vCPUs (AMD EPYC 9755, Intel Xeon).", "rev-vdW-DF2 stresses of the perfect crystal, for its lattice, in the DFT code (3 atoms): 36 s on 16 vCPUs (Intel Xeon).", "rev-vdW-DF2 single point, with a search for lower electronic states, in the DFT code, 2 runs (81 atoms): 114 to 119 s each on 8 vCPUs (AMD EPYC).", "r²SCAN relaxation (432 atoms): 15 s on one H100.", "r²SCAN single point, with a search for lower electronic states, in the DFT code, 2 runs (432 atoms): 69 to 104 s each on one H100.", "PBEsol single point, with a search for lower electronic states, in the DFT code, 2 runs (432 atoms): 22 to 34 s each on one H100.", "rev-vdW-DF2 single point, with a search for lower electronic states, in the DFT code, 2 runs (432 atoms): 28 to 34 s each on one H100."]}